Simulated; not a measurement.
{"step": "RhCl(PF3)2* → RhCl(PF3)* + PF3*", "covered_by": "H*, 8 in the cell, or 5.1 a nm²", "face": "Rh(111)", "about": "Part of a network of reactions for the thermal atomic layer deposition of Rh on itself. The slab was cut from the crystal at rev-vdW-DF2's lattice (a = 3.811 Å), and is 6.6 Å thick, with its lowest 50% of atoms held. In rev-vdW-DF2's tests of this slab with Cl, CO and an adatom, a finer k-mesh than the energies' moved an energy of adsorption by up to 0.01 eV (0.6%), a wider cell (where the site was the same) by 0.04 eV (2.1%), and more held layers by 0.06 eV (3.0%), where the percentages are of those energies' mean size. The clean slab has no moment in rev-vdW-DF2, but r²SCAN+rVV10 has a magnetic state that is 3 meV an atom lower, which isn't used.", "method": "Plane-wave PAW DFT in our DFT code. rev-vdW-DF2 made the structures and vibrations, from starts that learned potentials proposed, and r²SCAN+rVV10, optB88-vdW and RPBE are single points on those structures. optB88-vdW is close kin to rev-vdW-DF2, so their agreement shows little. RPBE has no dispersion, so it binds large fragments too weakly, to the slab and to each other. A star marks what is adsorbed. Energies are electronic, with no zero-point energy unless they say so. PET-MAD ran with D3 dispersion. The slab is Rh100, with its lowest 50 atoms held, in a cell of 1.57 nm² by 25 Å, with a dipole correction. Its k-mesh is 2×2 shifted for structures and 3×3 for energies, which are extrapolated from a Gaussian smearing of 0.2 eV. Each energy had a search for lower electronic states. rev-vdW-DF2's also tested for a magnet, and the other methods have spin only where it found one. In a bond or a structure the slab's atoms are marked (s) and the layer's (l), and z is from the slab's highest atom under the layer alone. Atoms count as bonded within 1.22 times the sum of their covalent radii plus 0.1 Å, and hollows of different stacking aren't told apart. Wavenumbers are with the slab held still, so by the reduced mass the stretch of a bond to one of its atoms is too low, by up to about half where that atom is much the lighter. The layer is held still too, so the stretch of a heavy atom's bond to one of its light atoms can be several times too low. The layer's copies are spectators, and whatever the equation names is added to them. Every structure has that same count, which stay whole on the slab but are arranged anew, and its energy is taken against the layer alone, as its own search arranged it, which needn't be the lowest way. What is added can squeeze the spectators into the rest of a small cell, which can cost more than on a wide face at this coverage. Only a metal atom that is added, bare or in a complex, may bond to spectators, and not if one of its ligands is their like. Any other bond to one counts as another species, and so as another step. Whether such a layer would form, or last at a process's temperature, isn't tested here. Each reactant and product is at its lowest found, in a cell of its own with the whole layer. But RhCl(PF3)2* was sought by landing the free molecule, so a lower form may lie behind a barrier. A path may pass through such a form, and the values still count from the given one.", "the_layer_alone_in_rev-vdW-DF2": {"copies_by_their_bonds": {"H to 3 Rh": 8}}, "search": "The learned potential PET-MAD began 18 scans and 40 guesses with the bonds half made, tried tops in 96 further arrangements of the spectators, and refined the lowest. DFT tried 3 of its lowest paths, and a lower one may exist. Moves between sites, of the spectators too, are taken to be faster than the step.", "known_errors": ["Against 15 barriers of small molecules on Ru, Rh, Ir and NiAl, derived from measurements (three are those of functionals that match molecular beams, one of them RPBE), the mean absolute error was 0.41 eV (46% of the mean size) in rev-vdW-DF2, 0.50 (55%) in r²SCAN+rVV10, 0.35 (39%) in optB88-vdW and 0.16 (18%) in RPBE. On average rev-vdW-DF2 put the 7 from the gas 0.56 eV (77%) too low, the 5 splittings on the surface 0.29 eV (31%) too low and the 3 recombinations 0.28 eV (22%) too high. In rev-vdW-DF2, 29 differences between them of over 0.2 eV (0.87 on average) were 58% off, and 86% had the right sign. So rev-vdW-DF2 missed our pass mark (0.2 eV and 25%, with differences under 50% off and 85% right in sign). RPBE met it. Trends between faces are barely tested. No measured case had a halogen, a precursor or a large ligand, or was on Mo or a silicide.", "In all 26 whole reactions that were checked against tabulated enthalpies (of metal halides, carbonyls and RuO₄), all four methods put the way from the gaseous precursor to the film too far uphill, by a mean 1.6 to 1.9 eV a molecule (47% to 57% of the mean size). Their spread doesn't show this error, and how it's shared among the steps is unknown.", "That check is of clean faces. Among spectators only two values were checked, water's binding among O on Ru and CO's barrier to burning among O on Rh (with 0.44 of a layer, against the measured 0.5), and the mean absolute error was 0.18 eV (20% of the mean size) in rev-vdW-DF2, 0.33 (37%) in r²SCAN+rVV10, 0.18 (21%) in optB88-vdW and 0.27 (30%) in RPBE. These are too few for a pass.", "A lower arrangement may exist. A fragment that is no step's reactant has seldom had such a start.", "Of 161 random states and tops on covered faces, a search twice as long from another seed found one lower by over 0.1 eV for 29 (18%), by 1.12 eV at most, and only a higher one for 25. It found one for 1 of the 2 that had none.", "In 14 random cases with no spin in the narrower cells, VASP's r²SCAN+rVV10 gave the saddles' heights over their two ends within 0.008 eV of this program's on average (1.0% of their mean size), and 0.04 eV at worst."], "outcome": "The top is a saddle that was converged on DFT's forces, with a negative curvature along its mode. DFT relaxations from its two sides gave the structures before and after it. Those could stop at 0.05 eV/Å, so either may be a shelf and no true minimum.", "top_above_the_reactants_eV": {"covered": {"rev-vdW-DF2": 0.28, "r²SCAN+rVV10": 0.31, "optB88-vdW": 0.28, "RPBE": 0.26, "range": "0.05 eV, 18% of their mean size (0.03 eV without RPBE)"}, "clean": {"rev-vdW-DF2": 0.13, "r²SCAN+rVV10": 0.19, "optB88-vdW": 0.13, "RPBE": 0.08}}, "top_above_the_free_molecule_eV": {"covered": {"rev-vdW-DF2": -2.98, "r²SCAN+rVV10": -3.49, "optB88-vdW": -3.05, "RPBE": -1.08, "range": "2.41 eV, 91% of their mean size (0.51 eV without RPBE)", "signs": "agree"}, "clean": {"rev-vdW-DF2": -3.2, "r²SCAN+rVV10": -3.67, "optB88-vdW": -3.27, "RPBE": -1.4}}, "rise_of_the_top_from_the_clean_face_eV": {"rev-vdW-DF2": 0.22, "r²SCAN+rVV10": 0.18, "optB88-vdW": 0.22, "RPBE": 0.32, "range": "0.14 eV, 60% of their mean size (0.04 eV without RPBE)", "signs": "agree"}, "entrance": "PET-MAD pressed the molecule through the layer onto the slab and lifted it off in several ways, and DFT relaxed only the highest point of the lowest one or two, with the height of its centre held and springs that keep its bonds from stretching far, which can raise it. A point whose layer then moved by over 0.8 Å is passed over, so the easiest way in may be lower. It lay 3.8 Å from the slab, and at -0.23 eV against the free molecule in rev-vdW-DF2. So no clear barrier over the gas was seen, but the potential may hide one further in.", "rates": {"about": "By transition-state theory, at kT/h over the highest in free energy of the top and the two sides, with no tunnelling, diffusion or count of equivalent paths. Where two fragments meet, a constant is per site, and is to be multiplied by both coverages. The adsorbate's atoms vibrate harmonically on a rigid slab, with imaginary modes and those under 50 cm⁻¹ raised to that, which understates the entropy of what is loosely bound. They leave out the layer's own vibrations and the entropy of its arrangements. The products apart have no energy here, so no rise to them is counted.", "°C": [200, 300, 400], "forward": {"rev-vdW-DF2_zero_point_change_to_the_top_eV": -0.01, "rev-vdW-DF2_prefactor_over_the_top_at_300_°C_per_s": "6.0e+12", "log10_rate_constant_per_s": {"rev-vdW-DF2": [9.9, 10.4, 10.8], "r²SCAN+rVV10": [9.6, 10.2, 10.6], "optB88-vdW": [9.9, 10.5, 10.8], "RPBE": [10.1, 10.6, 10.9], "range": [0.5, 0.4, 0.3], "range_without_RPBE": [0.3, 0.3, 0.2]}}, "from_the_gas": {"about": "Of an ideal gas that is trapped at every collision, and then either leaves or takes this step, on 15 sites a nm². It assumes a free way to where the path begins, which may be a ready hole in the layer, so the real chance may be orders of magnitude lower.", "collisions_per_site_and_s_at_10_Pa": [4600.0, 4100.0, 3800.0], "log10_chance_per_collision_if_the_way_in_is_free": {"rev-vdW-DF2": [0.0, 0.0, 0.0], "r²SCAN+rVV10": [0.0, 0.0, 0.0], "optB88-vdW": [0.0, 0.0, 0.0], "RPBE": [0.0, 0.0, 0.0], "range": [0.0, 0.0, 0.0], "range_without_RPBE": [0.0, 0.0, 0.0]}}}, "in_rev-vdW-DF2": {"apart": {"RhCl(PF3)2*": "Rh to 3 Rh; Cl to 1 Rh; P to 1 Rh"}, "along_the_path": {"before": {"eV_against_the_top_on_the_structures_mesh": -0.29, "parting_Rh1–P8_Å": 2.43, "bonded": "Rh to 3 Rh; Cl to 1 Rh; P to 1 Rh"}, "top": {"eV_against_the_top_on_the_structures_mesh": 0.0, "parting_Rh1–P8_Å": 3.16, "bonded": "Rh to 3 Rh; Cl to 1 Rh; P to 2 Rh"}, "after": {"eV_against_the_top_on_the_structures_mesh": -0.4, "parting_Rh1–P8_Å": 4.25, "bonded": "Rh to 3 Rh; Cl to 1 Rh; P to 1 Rh"}}, "at_the_top": {"bonds_to_the_slab_Å": {"Rh1–Rh(s)": [2.48, 2.63, 2.72], "Cl2–Rh(s)": [2.38], "P8–Rh(s)": [2.23, 2.6]}, "own_bonds_Å": {"Rh1–Cl2": 2.36, "Rh1–P4": 2.16, "F3–P4": 1.58, "P4–F5": 1.58, "P4–F6": 1.58, "F7–P8": 1.61, "P8–F9": 1.59, "P8–F10": 1.6}, "bader_charge_e": -0.21, "bader_charges_e": {"Rh1": 0.16, "Cl2": -0.37, "F3": -0.78, "P4": 2.46, "F5": -0.8, "F6": -0.79, "F7": -0.79, "P8": 2.3, "F9": -0.8, "F10": -0.8}, "work_function_eV": {"the_layer_alone": 5.48, "with_it": 5.66}, "wavenumbers_cm-1": "89i 15 32 41 58 60 69 76 97 125 143 178 191 198 203 208 256 263 312 348 348 367 483 492 715 751 777 807 822 831", "to_the_nearest_spectators_Å": ["F5–H(l) 3.37", "F7–H(l) 3.44", "Cl2–H(l) 3.50"], "structure_Å": "Rh1 0.00 0.00 2.05; Cl2 2.16 -0.89 2.40; F3 -1.30 -0.90 4.89; P4 -1.11 -1.30 3.37; F5 -2.61 -1.70 3.06; F6 -0.54 -2.75 3.58; F7 -3.16 3.42 2.65; P8 -2.29 2.18 2.11; F9 -3.03 1.15 3.07; F10 -1.05 2.55 3.05; Rh(s) -0.35 -1.20 -0.09; Rh(s) -1.66 1.15 0.23; Rh(s) 1.02 1.19 -0.06; Rh(s) 2.37 -1.16 0.05; Rh(s) -3.01 3.48 -0.02; H(l) -3.03 -4.28 0.94; H(l) -5.68 5.04 0.96; H(l) 5.07 0.41 0.94"}}, "doubts": ["Some of these results are doubtful; see the notes after them."], "notes_on_the_results": {"doubts": ["On PET-MAD 6 of 56 starts of RhCl(PF3)2* broke up, so it may split where it reaches the slab, as most of those starts put it in a ready hole in the layer. Its state is only the lowest that stayed whole.", "On PET-MAD 12 of 64 starts of RhCl(PF3)2* on the clean face broke up, so it may split as it lands. Its state is only the lowest that stayed whole."]}, "run_times": ["a search for a fragment's layers with the learned potential PET-MAD (137 atoms): 1,607 s on 16 vCPUs (AMD EPYC).", "anneals by molecular dynamics, and relaxations with a learned potential, and not DFT (108 atoms): 67 s on one shared H100.", "relaxations with a learned potential, and not DFT (108 atoms): 1 s on one shared H100.", "rev-vdW-DF2 relaxation of a slab in our DFT code, 4 runs (108 atoms): 54 to 100 s each on 16 vCPUs (AMD EPYC, Intel Xeon).", "rev-vdW-DF2 single point on a slab in our DFT code, with a search for lower electronic states, 4 runs (108 to 118 atoms): 47 to 1,354 s each on 16 vCPUs (AMD EPYC).", "a search for a fragment's poses with the learned potential PET-MAD (110 atoms): 782 s on 16 vCPUs (AMD EPYC).", "a search for a step's saddles with the learned potential PET-MAD, 2 runs (110 to 118 atoms): 2,114 to 2,119 s each on 16 vCPUs (AMD EPYC).", "a search for a fragment's poses among spectators with the learned potential PET-MAD (118 atoms): 835 s on 16 vCPUs (Intel Xeon).", "rev-vdW-DF2 search for a saddle and its ends in our DFT code, with the learned potential PET-MAD choosing the steps, 3 runs (118 atoms): 294 to 3,365 s each on 16 vCPUs (AMD EPYC, Intel Xeon).", "r²SCAN+rVV10 single point on a slab in our DFT code, with a search for lower electronic states, 2 runs (108 to 118 atoms): 353 to 2,126 s each on 16 vCPUs (AMD EPYC, Intel Xeon).", "optB88-vdW single point on a slab in our DFT code, with a search for lower electronic states, 2 runs (108 to 118 atoms): 99 to 115 s each on 16 vCPUs (AMD EPYC).", "RPBE single point on a slab in our DFT code, with a search for lower electronic states, 2 runs (108 to 118 atoms): 66 to 105 s each on 16 vCPUs (AMD EPYC).", "rev-vdW-DF2 force constants of an adsorbate by finite differences in our DFT code, 2 runs (118 atoms): 2,127 to 3,869 s each on 16 vCPUs (Intel Xeon)."]}